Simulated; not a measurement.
{"formula": "Sc2Te3", "space_group": "C2/m", "property": "relaxed structure and formation energy", "method": {"name": "r²SCAN+rVV10", "program": "dft", "known_error": "On compounds with a large volume per atom in our tests, it missed measured formation enthalpies by 0.06 eV per atom and volumes by 1.7% on average. Its competing phases and elements may have used one too. Put on one zero, their energies agreed within 0.13 meV per atom in nine of ten, but about one magnetic run in fifty ended in another state."}, "notes": ["A learned potential took the relaxation's first steps, and DFT finished it. No distortion of lower symmetry was looked for, except any that an order of spins or orbitals brings, so the crystal may be unstable against one.", "The values with spin–orbit coupling rest on a further run, with no atom moved. All the others leave it out. The states at the Fermi level that it has with the coupling are averaged over about 0.1 eV.", "The hull is built from a list of measured and predicted phases of these elements, in the same method. Most of those were relaxed by a learned potential and then loosely by DFT, which in a few left the potential's cell as it was.", "In our tests the cohesive energies of 22 transition metals missed by 0.4 eV per atom on average, and a compound carries its elements' errors in proportion.", "A label such as Sc1 counts that element's sites, in the structure's order.", "The formation energy is relative to hcp Sc (ferromagnetic in r²SCAN+rVV10, unlike the real metal; the moments lower that metal by about 40 meV per Sc atom) and trigonal Te.", "With spin–orbit coupling a gap in r²SCAN+rVV10 is usually too narrow, so it needn't be nearer the real one than the gap without."], "caution": "Some of these results are doubtful; see the notes after them.", "structure": {"cell": {"a": 7.126, "b": 12.337, "c": 7.16, "beta": 109.52}, "sites": [["Sc", "2a", 0, 0, 0], ["Sc", "2d", 0, 0.5, 0.5], ["Sc", "4g", 0, 0.3355, 0], ["Te", "4i", 0.2483, 0, 0.7453], ["Te", "8j", 0.2491, 0.3336, 0.7496]], "relaxed_in": "r²SCAN+rVV10", "before_relaxation": {"source": "a calculated one from the Alexandria database", "space_group": "C2/m", "cell": {"a": 7.158, "b": 12.398, "c": 7.219, "beta": 109.49}, "sites": [["Sc", "2a", 0, 0, 0], ["Sc", "2d", 0, 0.5, 0.5], ["Sc", "4g", 0, 0.3358, 0], ["Te", "4i", 0.2481, 0, 0.7452], ["Te", "8j", 0.2491, 0.3336, 0.7502]]}}, "values": {"formation_energy_eV_per_atom": -1.441, "energy_above_hull_meV_per_atom": 0, "cohesive_energy_eV_per_atom": 4.63, "band_gap_eV": 0.2, "gap_is_direct": false, "least_direct_gap_eV": 1.06, "density_g_per_cm3": 5.29, "volume_Å3_per_atom": 29.66, "magnetic_order": "none", "formation_energy_with_spin_orbit_eV_per_atom": -1.432, "band_gap_with_spin_orbit_eV": 0.0, "states_at_fermi_level_with_spin_orbit_per_eV_per_atom": 0.02, "dimensions_of_bonding": 3, "is_polar": false, "nearest_neighbours_Å": {"Sc–Te": 2.9}, "neighbours": {"Sc1": "6 Te (4 at 2.91 and 2 at 2.93 Å) [ScTe₆ octahedron]", "Sc2": "6 Te (2 at 2.90 and 4 at 2.91 Å) [ScTe₆ octahedron]", "Sc3": "6 Te (4 at 2.91 and 2 at 2.94 Å) [ScTe₆ octahedron]", "Te1": "4 Sc (1 at 2.90, 2 at 2.91 and 1 at 2.93 Å)", "Te2": "4 Sc (3 at 2.91 and 1 at 2.94 Å)"}, "lowest_mixture_of_other_formulas": [{"formula": "Sc5Te8", "space_group": "C2/m", "share_of_atoms": 0.65, "formation_energy_eV_per_atom": -1.357, "structure_is_from": "Alexandria"}, {"formula": "Sc3Te4", "space_group": "Pbam", "share_of_atoms": 0.35, "formation_energy_eV_per_atom": -1.455, "structure_is_by_analogy": true}], "energy_above_that_mixture_meV_per_atom": -49}, "measured": ["Measured on Sc2Te3 (phase not stated): cohesive energy 4.38 eV per atom (heats of formation).", "Measured on Sc2Te3 (Sc2Te3 type, rhombohedral, R-3m): density 5.26 g/cm³ (298 K).", "Measured on Sc2Te3 (hexagonal): density 5.29 g/cm³ (298 K).", "Measured on Sc2Te3 (phase not stated): density 5.29 g/cm³.", "Measured on Sc2Te3 (Fddd): volume 29.41 Å³/atom (298 K, diffraction)."], "notes_on_the_results": {"notes": ["With a gap as narrow as this crystal's, r²SCAN+rVV10 can put the wrong valley lowest, as it does in Ge.", "Through their 6 Te, Sc1 and Sc3 each share edges with 8 Sc, and corners with 2 Sc (Sc–Te–Sc 179 to 180°). Through its 6 Te, Sc2 shares edges with 6 Sc, and corners with 6 Sc (Sc–Te–Sc 179 to 180°).", "Another structure of this formula, a measured one (COD 9008008) in space group Fddd, lies 1 meV per atom below the crystal, which counts as a tie, and has nearly the same volume.", "The relaxed crystal is itself among the listed phases, one built by analogy with a form of Sc₂S₃.", "No moments survive from a start with parallel spins.", "The band gap is indirect, from Γ to the zone-boundary point k = (0, 1, 0). The least direct gap lies at Γ. Here k is in the reciprocal axes of the conventional cell.", "With spin–orbit coupling it has no gap, as the valence and conduction bands overlap by at least 0.08 eV.", "In r²SCAN+rVV10, a gap as narrow as this crystal's is often half the real one, or less."]}, "run_times": {"relaxation_and_ground_state": ["The learned potential PET-MAD, first guess at the structure, which DFT may not use (10 atoms): 15 s on 4 vCPUs (Intel Xeon).", "r²SCAN+rVV10 single point, 4 runs (10 atoms): from 8 s (36 k-points, light settings) to 12 s (36 k-points, spin-polarised, light settings) on 4 vCPUs (AMD EPYC), summing to 41 s.", "r²SCAN+rVV10 single point, 2 runs (10 atoms): 8 s (135 k-points) and 14 s (192 k-points) on 16 vCPUs.", "r²SCAN+rVV10 relaxation (10 atoms, 4×4×4 k-mesh, 5 steps): 6 s on 16 vCPUs (AMD EPYC).", "r²SCAN+rVV10 single point with band energies (10 atoms, 84 k-points, bands at 151 k-points): 12 s on 16 vCPUs (AMD EPYC).", "r²SCAN+rVV10 single point with band energies (10 atoms, 84 k-points, bands at 18 k-points): 19 s on 4 vCPUs (AMD EPYC).", "r²SCAN+rVV10+SOC single point with band energies (10 atoms, 36 k-points, bands at 11 k-points): 13 s on 16 vCPUs (AMD EPYC).", "r²SCAN+rVV10+SOC single point with density of states (10 atoms, 4×4×4 k-mesh, 8×8×8 k-mesh for the density of states): 40 s on 16 vCPUs (AMD EPYC).", "Together these used 30 vCPU-minutes."]}}